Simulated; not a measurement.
{"formula": "ZrB12", "space_group": "Fm-3m", "property": "the elastic constants, and the bulk, shear and Young's moduli, in HSE06", "method": {"name": "small strains in HSE06, starting from the crystal as relaxed in HSE06", "program": "dft", "run_in": "HSE06", "as_run": ["The DFT code strained the relaxed crystal in HSE06. Its stresses are corrected for a coarse k-mesh by runs of r²SCAN. r²SCAN has next to no gap there, so a second coarse mesh checks that correction."], "in_general": "The crystal is relaxed in HSE06, with D3 dispersion if its ground state is in HSE06+D3 or has layers, chains or molecules, and strained slightly along each independent direction, in its magnetic order. Each cell's atoms are relaxed on a coarse k-mesh, and r²SCAN's change of stress on a fine one corrects for that, except in magnetic, correlated or nearly gapless insulators. The moduli are Hill's means at 0 K. The DFT code relaxes the crystal and each strained cell's atoms, and gives the stresses. Our own scripts combine them and fit the constants.", "caveats": ["Those differ slightly, which adds to the error of any difference between the runs, and can by itself fail a check."]}, "structure": {"cell": {"a": 7.369}, "sites": [["Zr", "4a", 0, 0, 0], ["B", "48i", 0.5, 0.1697, 0.1697]], "relaxed_in": "HSE06", "starting_structure": "a measured one from the Crystallography Open Database"}, "values": {"bulk_modulus_in_HSE06_in_GPa": 246, "shear_modulus_in_HSE06_in_GPa": 220, "Young's_modulus_in_HSE06_in_GPa": 508}, "notes_on_the_results": {"notes": ["The DFT code strained the relaxed crystal in HSE06. Its stresses are corrected for a coarse k-mesh by runs of r²SCAN. r²SCAN has next to no gap there, so a second coarse mesh checks that correction.", "Elastic constants in GPa (atoms relaxed under strains of about 2%): C₁₁ = 460, C₁₂ = 139, C₄₄ = 271.", "A polycrystal, by Hill's mean: bulk modulus 246 GPa, shear modulus 220 GPa, Young's modulus 508 GPa, Poisson's ratio 0.16.", "With 216 k-points on the coarse mesh in place of 125, the bulk and shear moduli are 246 and 222 GPa, and single strains' stiffnesses move by up to 3%.", "Held at HSE06's lattice and not its own, and with its atoms relaxed, r²SCAN gives a bulk modulus of 248 GPa and a shear modulus of 220 GPa."], "on_the_method": {"caveats": ["With 216 k-points on the coarse mesh in place of 125, the bulk and shear moduli are 246 and 222 GPa, and single strains' stiffnesses move by up to 3%."]}}, "run_times": {"this_calculation": ["r²SCAN relaxation in a fixed cell for the elastic constants, 3 runs (13 atoms, 11×11×11 k-mesh): from 7 s (3 steps) to 29 s (5 steps) on 16 vCPUs, summing to 53 s.", "HSE06 relaxation in a fixed cell for the elastic constants, 2 runs (13 atoms, 5×5×5 k-mesh): 34 s (4 steps) and 82 s (3 steps) on 16 vCPUs (AMD EPYC).", "r²SCAN single point for the elastic constants, 4 runs (13 atoms): from 4 s (6×6×6 k-mesh) to 5 s (5×5×5 k-mesh) on 4 vCPUs (AMD EPYC), summing to 18 s.", "r²SCAN single point for the elastic constants, 2 runs (13 atoms, 11×11×11 k-mesh): 3 to 4 s each on 16 vCPUs (AMD EPYC).", "HSE06 single point for the elastic constants, 2 runs (13 atoms, 6×6×6 k-mesh): 34 to 67 s each on 16 vCPUs (AMD EPYC).", "Together these used 75 vCPU-minutes."]}}